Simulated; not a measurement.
{"formula": "Pd", "space_group": "Fm-3m", "property": "relaxed structure and ground state", "method": {"name": "revPBE+D3", "program": "dft", "in_general": "The crystal is relaxed with density functional theory in a plane-wave PAW code, using revPBE+D3, with spin. That is revPBE, a GGA functional, with the D3(BJ) correction for dispersion forces. DFT starts from a learned potential's guess (PET-MAD or PET-OMat) where that lies near the starting structure, and from the starting structure too where the guess goes far. A few collinear magnetic orders are tried wherever a moment survives, and the relaxation keeps the starting symmetry unless such an order lowers it. All this is at 0 K, for perfectly ordered crystals, without zero-point energy, spin–orbit coupling or a Hubbard U."}, "values": {"volume_Å3_per_atom": 14.44, "density_g_per_cm3": 12.24, "formation_energy_eV_per_atom": 0.0, "band_gap_eV": 0.0, "magnetic_order": "none"}, "structure": {"cell": {"a": 3.865}, "sites": [["Pd", "4a", 0, 0, 0]], "relaxed_in": "revPBE+D3", "starting_structure": "a measured one from the Crystallography Open Database", "before_relaxation": {"space_group": "Fm-3m", "cell": {"a": 3.893}, "sites": [["Pd", "4a", 0, 0, 0]]}}, "measured": ["Measured at an unlisted temperature: a = 3.890 Å (Wyckoff, Crystal Structures, volume 1, 1963; COD 9008478). The relaxed volume is 1.9% smaller.", "The calculation began from the structure of COD 9009820 (Ellner, Journal of the Less Common Metals, 1981, doi:10.1016/0022-5088(81)90140-5)."], "notes_on_the_results": {"notes": ["Relaxed Pd: space group Fm-3m, 1 atom in the primitive cell, 14.44 Å³ per atom, 12.24 g/cm³", "Neighbours: Pd has 12 Pd at 2.73 Å [cuboctahedron].", "Formation energy: 0.000 eV per atom, from fcc Pd (space group Fm-3m).", "Magnetism: no moments. No lower state came from starting with parallel or opposed spins.", "Band gap (revPBE+D3): none, so it is a metal. The density of states at the Fermi level, averaged over about 0.1 eV, is 2.38 per eV per atom."]}, "run_times": {"this_calculation": ["revPBE+D3 single point, 6 runs: from 1 s (1 atom, 8×8×8 k-mesh, spin-polarised) to 7 s (2 atoms, 2,048 k-points, spin-polarised, light settings) on 4 vCPUs (AMD EPYC), summing to 15 s.", "revPBE+D3 relaxation, 2 runs (1 atom): 3 s (18×18×18 k-mesh, 5 steps) and 8 s (24×24×24 k-mesh, 4 steps) on 4 vCPUs.", "revPBE+D3 single point with band energies (1 atom, 14×14×14 k-mesh, bands at 413 k-points): 1 s on 4 vCPUs (AMD EPYC).", "s-dftd3, D3 dispersion energies at several volumes (1 atom): 1 s on 4 vCPUs (Intel Xeon).", "Together these used 1.9 vCPU-minutes."]}}